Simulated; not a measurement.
{"material": "amorphous SiO₂/largely crystalline HfO₂ with an oxide layer of 50% B and 50% Zr", "family": "dipole layers between amorphous silica and largely crystalline hafnia", "design": {"dopant": "B", "codopant": "Zr", "share": 50}, "added_cations_1e14_per_cm2": {"B": 3.63, "Zr": 3.63}, "method": "Learned potentials made this structure. NEP89 quenched the two films, and PET-MAD relaxed them, and then, with every mass set to 25 u, melted the middle of the stack at 5000 K, held it at 3200 K for 4.5 ps, cooled it to 1400 K in 9 ps and then to 100 K, and relaxed it. r²SCAN at 500 eV (PAW, Γ point, dipole correction) then relaxed it for up to 12 steps, towards 0.12 eV/Å. Atoms tagged 0 stayed where the potentials put them, and those tagged 2 moved as one body. The undoped stacks' and crystalline oxides' values were calculated beforehand in the DFT code, with the same PAW files. A threshold shift is the vacuum step of a blank, which is the same stack with a layer of HfO₂, less this stack's.", "check_against_measurements": "This method missed its check: for six elements, differences between mean shifts were 0.32 V off, where 0.25 was allowed and predicting no change gives 0.44. That supports a large change's direction, and not its size. The other quantities are unchecked. No measured shift was compared for B. No measured shift was compared for Zr.", "limits": "There is no silicon channel, gate metal or fixed charge, and the layer was put at the interface by hand. The potentials have no explicit long-range electrostatics. PET-MAD's energies favour large dipoles more than r²SCAN's do, so it probably exaggerates differences between layers. The slab's free faces can set its gap. The melt's height is fixed by an assumed volume for each oxide, which the added thickness mostly repeats.", "note": "This is one small glass. Its step scatters from glass to glass by 0.6 to 1.2 V, depending on the layer, so only the mean of many is a prediction. A state's shares are as the DFT code divides it among the atoms, and another division would give other shares.", "zero_of_the_shifts": "The blank only adds HfO₂ to HfO₂, which should shift nothing, yet its vacuum step lies 0.26 ± 0.05 V from that of the stack with no layer, for an unknown cause. So the zero of these shifts is unsure by about that much, and those from the blank were mostly more negative than the measured ones. This layer's mean shift is negative from the blank and positive from the stack with no layer, so the calculation doesn't show which way it moves a threshold.", "threshold_shift_of_all_cells_V": {"mean": -0.126, "standard_error": 0.064, "cells": 127, "mean_from_the_stack_with_no_layer": 0.138}, "r2SCAN": {"vacuum_step_hafnia_less_silica_eV": -2.059, "slab_gap_eV": 4.397, "highest_filled_state_shares": {"O": 0.94, "Si": 0.0, "Hf": 0.02, "B": 0.01, "Zr": 0.02}, "lowest_empty_state_shares": {"O": 0.39, "Si": 0.0, "Hf": 0.6, "B": 0.0, "Zr": 0.01}, "threshold_shift_V": 0.136, "largest_force_left_eV_per_angstrom": 0.095, "dopants": {"B": {"effective_coordination_number": 2.97, "oxygen_bond_angstrom": 1.376, "share_of_its_oxygens_on_Si": 0.08, "share_of_its_oxygens_on_Hf": 0.5}, "Zr": {"effective_coordination_number": 4.98, "oxygen_bond_angstrom": 2.068, "share_of_its_oxygens_on_Si": 0.28, "share_of_its_oxygens_on_Hf": 0.44}}, "Si_O_Si_bridges": 45, "oxygens_on_one_Si": 6, "O_O_bonds": 0}, "structure_from_the_learned_potentials": {"cell_angstrom": [10.5, 10.5, 29.0], "elements": "O O O O O Si O Si O O O O Si O Si O Si O Si O O O O Si O Si Si Si O Si O O O Si O Si Si O Si Si O O Si O O Si O Si O O O O O O O Si Si O O O O Si O O O O O O Si O O Si O O O O Hf O Hf Hf Hf Hf O O O O O O O Hf O O O O O O Hf O Hf Hf O O O O O O Hf O O O O Hf O Hf O O O Hf O Hf O O O O Hf O O O O O Hf Hf Hf O O Hf Hf O O Hf O Hf Hf Hf O B O O O B B O O Zr O Zr O O O Zr O O B O O Zr", "tags": "1110100010101001100111111110100100011111110100100011001110100000010000101121112222212122212111212212111121221121212122222211221222121111121121121111111111111111111111", "positions_angstrom": [[3.683, 2.034, 10.153], [2.647, 7.762, 9.998], [5.983, 5.632, 11.588], [7.817, 4.798, 8.048], [0.14, 4.55, 12.203], [1.522, 1.25, 6.297], [5.402, 3.393, 7.791], [4.64, 0.647, 6.428], [5.884, 0.004, 13.278], [2.52, 8.545, 5.477], [4.201, 4.716, 9.812], [1.077, 5.396, 6.778], [4.283, 0.663, 9.475], [9.558, 6.74, 8.009], [8.636, 4.002, 6.892], [9.561, 0.966, 9.418], [3.051, 7.639, 11.574], [3.071, 0.876, 6.183], [10.462, 2.067, 8.65], [4.19, 8.703, 12.038], [1.762, 7.932, 12.458], [7.684, 6.716, 9.933], [3.614, 0.792, 12.479], [9.678, 5.336, 13.262], [0.149, 0.575, 11.972], [0.342, 8.064, 13.171], [4.817, 10.193, 12.124], [1.106, 8.886, 6.194], [8.363, 5.822, 12.454], [4.436, 5.568, 5.796], [0.708, 10.421, 5.734], [0.615, 2.974, 9.871], [4.964, 9.688, 5.795], [10.241, 6.297, 6.59], [1.336, 2.779, 5.692], [8.304, 9.168, 12.337], [4.527, 5.001, 11.367], [9.053, 2.598, 11.38], [3.4, 2.293, 11.76], [9.38, 1.008, 11.051], [3.487, 6.118, 11.883], [9.502, 4.933, 9.972], [2.011, 4.146, 6.324], [8.18, 10.47, 11.365], [1.316, 8.785, 7.821], [4.153, 4.334, 8.276], [1.981, 2.562, 12.448], [5.995, 3.208, 6.267], [0.04, 7.7, 5.812], [4.352, 5.691, 7.417], [9.711, 8.386, 12.061], [3.454, 6.171, 15.143], [7.597, 3.036, 6.161], [9.241, 5.176, 5.922], [2.97, 10.228, 9.34], [10.112, 3.766, 10.89], [7.292, 6.566, 11.51], [9.753, 3.099, 7.633], [7.108, 8.098, 12.029], [5.626, 4.54, 5.402], [3.855, 8.33, 7.716], [4.02, 8.399, 6.086], [4.667, 7.1, 5.35], [5.421, 1.825, 5.663], [1.115, 1.322, 7.842], [5.298, 0.076, 10.606], [2.792, 3.655, 7.677], [5.012, 0.698, 8.012], [2.661, 8.774, 8.738], [3.067, 4.83, 5.282], [4.368, 3.568, 12.137], [8.626, 5.834, 8.978], [2.272, 3.092, 19.303], [2.639, 3.196, 15.827], [2.22, 2.017, 23.717], [1.918, 7.67, 16.143], [2.272, 2.002, 17.338], [3.561, 8.437, 17.951], [7.47, 8.415, 23.29], [2.218, 5.828, 22.194], [0.469, 8.416, 23.292], [0.47, 3.164, 23.292], [7.47, 6.942, 21.902], [9.384, 0.283, 19.992], [0.469, 9.666, 21.708], [2.239, 8.257, 20.004], [0.47, 1.693, 21.902], [5.72, 7.27, 23.716], [0.47, 4.416, 21.709], [3.864, 9.617, 19.592], [9.217, 9.709, 23.663], [9.152, 10.225, 16.414], [0.499, 5.648, 18.083], [4.261, 3.09, 17.745], [9.218, 2.017, 23.716], [5.737, 3.024, 19.825], [3.97, 8.414, 23.293], [7.468, 1.692, 21.902], [5.668, 1.694, 18.288], [5.719, 5.828, 22.194], [5.687, 0.79, 16.241], [2.248, 5.565, 20.042], [5.743, 5.526, 20.029], [5.606, 0.373, 20.092], [2.219, 7.268, 23.718], [0.502, 8.221, 18.133], [5.718, 0.579, 22.191], [9.219, 7.268, 23.717], [3.915, 0.492, 18.016], [2.229, 0.29, 20.104], [3.967, 4.414, 21.711], [0.652, 9.564, 19.671], [7.469, 9.665, 21.706], [2.196, 6.974, 18.403], [3.967, 9.664, 21.709], [7.045, 9.12, 16.078], [2.217, 9.71, 23.666], [2.218, 0.579, 22.192], [0.47, 6.943, 21.903], [9.219, 0.58, 22.191], [5.719, 2.019, 23.717], [5.718, 4.46, 23.668], [7.518, 0.754, 18.311], [9.182, 3.015, 19.572], [7.469, 3.164, 23.292], [3.969, 1.692, 21.903], [10.435, 6.643, 13.872], [3.969, 6.941, 21.906], [7.467, 4.415, 21.709], [2.216, 4.459, 23.669], [7.402, 4.334, 19.608], [9.219, 5.829, 22.193], [7.396, 9.695, 19.602], [1.8, 0.556, 15.741], [7.13, 3.251, 17.673], [4.018, 4.586, 16.157], [4.01, 4.294, 19.541], [9.219, 4.458, 23.665], [9.096, 7.869, 16.397], [9.44, 1.477, 18.271], [5.72, 9.71, 23.665], [0.513, 4.136, 19.44], [9.289, 6.776, 18.134], [3.969, 3.164, 23.293], [9.143, 5.582, 19.978], [6.962, 4.467, 17.009], [5.861, 8.897, 18.616], [7.711, 5.457, 17.702], [3.634, 5.551, 17.879], [9.182, 2.909, 14.486], [3.124, 7.446, 15.474], [8.7, 8.253, 19.3], [10.338, 2.181, 14.371], [0.701, 9.416, 16.26], [0.569, 9.322, 14.209], [5.049, 9.373, 16.74], [6.035, 4.671, 16.073], [8.022, 2.237, 14.732], [0.366, 2.828, 17.686], [7.126, 0.462, 14.764], [9.214, 4.289, 14.416], [8.355, 9.672, 13.856], [8.406, 9.035, 16.284], [0.671, 0.311, 18.023], [4.012, 8.487, 15.306], [1.203, 1.092, 13.582]]}, "structure_after_r2SCAN": {"cell_angstrom": [10.5, 10.5, 29.0], "elements": "O O O O O Si O Si O O O O Si O Si O Si O Si O O O O Si O Si Si Si O Si O O O Si O Si Si O Si Si O O Si O O Si O Si O O O O O O O Si Si O O O O Si O O O O O O Si O O Si O O O O Hf O Hf Hf Hf Hf O O O O O O O Hf O O O O O O Hf O Hf Hf O O O O O O Hf O O O O Hf O Hf O O O Hf O Hf O O O O Hf O O O O O Hf Hf Hf O O Hf Hf O O Hf O Hf Hf Hf O B O O O B B O O Zr O Zr O O O Zr O O B O O Zr", "tags": "1110100010101001100111111110100100011111110100100011001110100000010000101121112222212122212111212212111121221121212122222211221222121111121121121111111111111111111111", "positions_angstrom": [[3.664, 2.037, 10.124], [2.616, 7.724, 9.956], [5.886, 5.636, 11.569], [7.817, 4.798, 8.048], [0.042, 4.514, 12.22], [1.522, 1.25, 6.297], [5.402, 3.393, 7.791], [4.64, 0.647, 6.428], [5.758, -0.034, 13.25], [2.52, 8.545, 5.477], [4.146, 4.702, 9.812], [1.077, 5.396, 6.778], [4.26, 0.66, 9.456], [9.558, 6.74, 8.009], [8.636, 4.002, 6.892], [9.513, 0.967, 9.356], [2.948, 7.608, 11.536], [3.071, 0.876, 6.183], [10.462, 2.067, 8.65], [4.042, 8.701, 12.025], [1.611, 7.878, 12.35], [7.637, 6.689, 9.91], [3.516, 0.8, 12.44], [9.554, 5.315, 13.231], [0.048, 0.56, 11.886], [0.187, 8.035, 13.03], [4.694, 10.174, 12.094], [1.106, 8.886, 6.194], [8.247, 5.794, 12.419], [4.436, 5.568, 5.796], [0.708, 10.421, 5.734], [0.589, 2.957, 9.888], [4.964, 9.688, 5.795], [10.241, 6.297, 6.59], [1.336, 2.779, 5.692], [8.173, 9.168, 12.214], [4.44, 4.993, 11.363], [8.961, 2.596, 11.31], [3.318, 2.295, 11.711], [9.284, 1.008, 10.973], [3.386, 6.096, 11.869], [9.519, 4.953, 9.968], [2.011, 4.146, 6.324], [8.067, 10.479, 11.257], [1.316, 8.785, 7.821], [4.153, 4.334, 8.276], [1.878, 2.564, 12.353], [5.995, 3.208, 6.267], [0.04, 7.7, 5.812], [4.352, 5.691, 7.417], [9.563, 8.36, 11.918], [3.194, 6.106, 14.936], [7.597, 3.036, 6.161], [9.241, 5.176, 5.922], [2.945, 10.227, 9.345], [10.06, 3.752, 10.877], [7.197, 6.555, 11.469], [9.753, 3.099, 7.633], [6.976, 8.091, 11.96], [5.626, 4.54, 5.402], [3.855, 8.33, 7.716], [4.02, 8.399, 6.086], [4.667, 7.1, 5.35], [5.421, 1.825, 5.663], [1.115, 1.322, 7.842], [5.238, 0.046, 10.601], [2.792, 3.655, 7.677], [5.012, 0.698, 8.012], [2.661, 8.774, 8.738], [3.067, 4.83, 5.282], [4.273, 3.564, 12.143], [8.626, 5.834, 8.978], [2.009, 3.027, 19.101], [2.373, 3.096, 15.592], [1.95, 1.94, 23.482], [1.661, 7.602, 15.946], [2.019, 1.933, 17.137], [3.339, 8.337, 17.722], [7.2, 8.338, 23.055], [1.948, 5.752, 21.959], [0.199, 8.339, 23.057], [0.2, 3.088, 23.057], [7.2, 6.865, 21.667], [9.116, 0.225, 19.769], [0.199, 9.59, 21.472], [1.975, 8.191, 19.763], [0.2, 1.616, 21.667], [5.45, 7.193, 23.481], [0.2, 4.339, 21.474], [3.602, 9.54, 19.351], [8.947, 9.632, 23.428], [8.862, 10.123, 16.222], [0.235, 5.581, 17.859], [3.983, 3.014, 17.518], [8.948, 1.94, 23.48], [5.464, 2.966, 19.609], [3.7, 8.338, 23.058], [7.198, 1.615, 21.666], [5.392, 1.624, 18.064], [5.448, 5.751, 21.959], [5.475, 0.721, 16.074], [1.983, 5.501, 19.812], [5.474, 5.477, 19.786], [5.337, 0.305, 19.859], [1.949, 7.191, 23.483], [0.228, 8.147, 17.917], [5.448, 0.502, 21.956], [8.949, 7.191, 23.482], [3.64, 0.416, 17.785], [1.963, 0.218, 19.866], [3.697, 4.338, 21.476], [0.386, 9.499, 19.445], [7.199, 9.589, 21.471], [1.937, 6.904, 18.162], [3.697, 9.588, 21.474], [6.786, 9.006, 15.844], [1.947, 9.633, 23.431], [1.948, 0.503, 21.957], [0.199, 6.866, 21.668], [8.949, 0.503, 21.956], [5.449, 1.942, 23.482], [5.448, 4.383, 23.433], [7.262, 0.72, 18.101], [8.913, 2.965, 19.351], [7.199, 3.087, 23.057], [3.699, 1.616, 21.668], [10.294, 6.647, 13.795], [3.699, 6.864, 21.671], [7.197, 4.338, 21.474], [1.946, 4.382, 23.434], [7.123, 4.273, 19.376], [8.949, 5.752, 21.958], [7.137, 9.643, 19.37], [1.599, 0.476, 15.588], [6.834, 3.203, 17.462], [3.746, 4.502, 15.913], [3.743, 4.228, 19.308], [8.948, 4.381, 23.43], [8.838, 7.76, 16.166], [9.17, 1.431, 18.06], [5.45, 9.633, 23.43], [0.252, 4.074, 19.212], [9.025, 6.701, 17.92], [3.699, 3.087, 23.058], [8.873, 5.532, 19.755], [6.69, 4.411, 16.782], [5.612, 8.864, 18.365], [7.453, 5.393, 17.471], [3.343, 5.457, 17.636], [9.055, 2.907, 14.462], [2.856, 7.382, 15.257], [8.437, 8.203, 19.063], [10.189, 2.174, 14.256], [0.446, 9.349, 16.077], [0.391, 9.295, 14.058], [4.793, 9.294, 16.487], [5.76, 4.63, 15.851], [7.911, 2.233, 14.797], [0.116, 2.768, 17.479], [7.024, 0.44, 14.7], [9.079, 4.289, 14.4], [8.24, 9.682, 13.728], [8.14, 8.914, 16.06], [0.39, 0.247, 17.805], [3.726, 8.432, 15.066], [1.091, 1.11, 13.486]]}, "run_times": ["melt and quench of 2 cells with the learned potential PET-MAD, 64 runs (166 atoms): 2,030 to 6,661 s each on 4 vCPUs (AMD EPYC, Intel Xeon).", "r²SCAN relaxation, 127 runs (166 atoms): 93 to 760 s each on 16 vCPUs (AMD EPYC, Intel Xeon).", "HSE06 single point, 4 runs (166 atoms): 392 to 608 s each on 16 vCPUs (AMD EPYC)."]}